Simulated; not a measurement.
{"formula": "ScZrFeGe2", "space_group": "C2/m", "property": "magnetic ground state among collinear orders", "method": {"name": "r²SCAN", "program": "dft", "known_error": "On metals of V to Ni other than oxides and halides in our tests, it told rightly whether a magnet has a net moment or is an antiferromagnet in 82 of 96, made strong magnets' net moments 14% too large on average, and gave moments to 13 of 22 that have no magnetic order. Its competing phases and elements may have used any of our builds. Put on one zero, their energies agreed within 0.13 meV per atom in nine of ten, but about one magnetic run in fifty ended in another state."}, "notes": ["The moments are spins alone, and a site's is that within a sphere whose radius is about 0.4 of its atom's shortest bond.", "r²SCAN puts the magnetic metals Cr, Fe and Co too low in energy beside many of their compounds, so one that has been made can seem unstable, most of all where that element is among its competing phases.", "Plain r²SCAN's moments in the antiferromagnetic metals that we tested were about right where the measured ones are large, but 1 to 2 μB too high where those are about 2 μB or less. Plain r²SCAN also gives moments, small or large, to many metals that have no magnetic order."], "caution": "Some of these results are doubtful; see the notes after them.", "structure": {"cell": {"a": 10.148, "b": 3.977, "c": 9.696, "beta": 117.95}, "sites": [["Sc", "4i", 0.0007, 0, 0.1744], ["Zr", "4i", 0.1862, 0, 0.6028], ["Fe", "4i", 0.2821, 0, 0.1358], ["Ge", "4i", 0.3553, 0, 0.929], ["Ge", "4i", 0.4798, 0, 0.6225]], "relaxed_in": "r²SCAN", "starting_structure": "a calculated one from the Open Quantum Materials Database"}, "values": {"magnetic_order": "antiferromagnetic", "kind_of_order_is_decided_in_this_method": true, "net_moment_μB_per_formula_unit": 0.0, "site_moments_μB": {"Zr": [0.03, -0.03], "Fe": [2.36, -2.36]}, "list_of_orders": [{"order": "the ground state's order (spins opposed in half of the Fe–Fe pairs at 3.09 Å, none at 5.18 Å and 1/3 at 6.35 Å)", "energy_meV_per_magnetic_atom": -15.5}, {"order": "parallel spins", "energy_meV_per_magnetic_atom": 0}, {"order": "spins opposed in half of the Fe–Fe pairs at 3.09 Å, none at 5.18 Å and 2/3 at 6.35 Å", "energy_meV_per_magnetic_atom": 4.9}, {"order": "spins opposed in half of the Fe–Fe pairs at 3.09 Å, all at 5.18 Å and 2/3 at 6.35 Å", "energy_meV_per_magnetic_atom": 15.1}, {"order": "spins opposed in all of the Fe–Fe pairs at 3.09 Å, all at 5.18 Å and 2/3 at 6.35 Å", "energy_meV_per_magnetic_atom": 25}]}, "ground_state": {"method": "r²SCAN", "program": "dft", "energy_above_hull_meV_per_atom": 47}, "notes_on_the_results": {"notes": ["By their coarse meshes of k-points, the list's energies can be several meV off.", "Spins are opposed in half of the Fe–Fe pairs at 3.12 Å and in all at 3.98 Å. The spins form (1 1 −1) layers 1.1 to 2.5 Å apart, two up and two down.", "This is the lowest state found from 13 collinear starts. The list's distances and energies, per Fe, are from rougher runs with fewer k-points, on the structure relaxed from parallel spins. With the two compared states relaxed and with the full k-points, this state lies 44 meV per Fe below parallel spins. The list leaves out further states, from +22 up.", "In its magnetic order, a distortion strains the crystal by up to 0.4% and shifts atoms by up to 0.04 Å, which is averaged out in the structure that is given."]}}